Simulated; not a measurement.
{"formula": "LaAuIn6", "space_group": "P4/mmm", "property": "optical response and colour of a metal", "method": {"name": "r²SCAN", "program": "dft", "known_error": "In our tests on 21 metals, its reflectance near 633 nm missed the measured one by 4 percentage points in the median, but by 19 to 28 in copper, TiN and AuAl₂, and in an earlier test by 38 in VN."}, "notes": ["The spectrum is that of independent particles, without local fields or spin–orbit coupling. The free electrons' damping isn't calculated, but taken as 0.1 eV. The transitions between bands are smeared by 0.1 eV, and their lifetimes, which would smooth peaks and dips, are left out.", "A reflectance is a flat surface's at normal incidence, and the colour is that of its mirror reflection in daylight. They and ε are means over polarisations. The film is free-standing and has that mean ε, and the sunlight is AM1.5G. The sphere is far smaller than the wavelength, and a value for a range is a mean over photon energy. The dip is the lowest clear local minimum from 390 to 750 nm, and its place is only rough.", "r²SCAN misplaces the f levels of La, so the transitions from or to them are unreliable.", "The lowest plasmon is taken as the first energy at which ε₁ rises through zero with an ε₂ under 2, or under 5 if that zero is sharp. The strongest peak of energy loss can lie far higher. Over 8 eV ε₁ often grazes zero, so the plasmon can be many eV wide, and another zero could have counted. Its energy hasn't been tested against measurement."], "structure": {"cell": {"a": 4.907, "c": 8.709}, "sites": [["La", "1a", 0, 0, 0], ["Au", "1b", 0, 0, 0.5], ["In", "2h", 0.5, 0.5, 0.1542], ["In", "4i", 0, 0.5, 0.3284]], "relaxed_in": "r²SCAN", "starting_structure": "a calculated one from the Alexandria database"}, "values": {"unscreened_plasma_energy_of_free_electrons_eV": 4.15, "least_unscreened_plasma_energy_over_polarisations_eV": 3.17, "polarisation_of_plasmon_and_onset": "across c", "lowest_plasmon_eV": 11.18, "interband_onset_eV": null, "reflectance_percent": {"450 nm": 67, "550 nm": 65, "633 nm": 64, "650 nm": 64}, "permittivity_at_633_nm": {"ε1": -6.4, "ε2": 30}, "dip_in_reflectance": {"wavelength_nm": 690, "reflectance_percent": 63}, "interband_ε2": {"0.5 eV": 106, "0.75 eV": 46, "1 eV": 36, "1.25 eV": 34, "1.5 eV": 33, "2 eV": 29, "3 eV": 16, "5 eV": 3.9}, "plasmonic_quality_−ε1/ε2_at_633_nm": 0.21, "colour_CIELAB": {"L*": 84, "a*": 0, "b*": -2, "C*": 2}, "sunlight_absorbed_by_an_opaque_piece_percent": 33, "daylight_through_a_10_nm_film_percent": 15, "width_of_hyperbolic_range_eV": 0.0, "absorption_of_a_small_sphere_in_water_um2_per_um3": {"400 to 700 nm": 11, "700 to 1350 nm": 4.0}, "mean_interband_ε2_from_800_to_2500_nm": 44}, "ground_state": {"method": "r²SCAN", "program": "dft", "energy_above_hull_meV_per_atom": 63, "magnetic_order": "none"}, "notes_on_the_results": {"notes": ["The free electrons' plasma energy is 4.15 eV (4.6 across c and 3.2 along c). The plasmon is given for light polarised across c, where the crystal conducts best. With the transitions between bands, the lowest plasmon lies at 11.18 eV, where that polarisation's ε₁ rises through zero and ε₂, with the free electrons' part, is 0.43.", "For light polarised across c, the ε₂ of the transitions between bands is already over 1 at 0.3 eV, the lowest energy that is looked at, so no onset is given. A clear window, in which it stays under 1 just above the plasmon, is looked for only where the plasmon lies under 5 eV.", "At 633 nm, depending on the polarisation, it reflects 66% across c and 60% along c, a contrast of 6 points.", "The absorption of a small sphere of it in water has no strong, clear peak between 0.5 and 5 eV, but rises to 116 μm² per μm³ by 5 eV. The sphere's plasmon needs ε₁ near −3.5 and a small ε₂.", "From 0.56 eV to 1.93 eV, ε₁ is negative for one polarisation and positive for another. But to count as hyperbolic it has to be larger in size than ε₂ in both, and no such range is 0.05 eV wide. Within that stretch it comes nearest at 0.72 eV, where ε is −68 + 55i across c and 11 + 51i along c."]}, "run_times": {"this_property": ["r²SCAN single point with independent-particle optics (8 atoms, 294 k-points, 147-point k-mesh for the optics, 125 bands, k·p interpolation between the k-points): 80 s on 4 vCPUs (Intel Xeon)."]}}